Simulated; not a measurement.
{"formula": "Sr2GaVO6", "space_group": "Fm-3m", "property": "large polarons", "method": {"name": "r²SCAN, by Fröhlich's model and Feynman's solution of it, from the band masses, the Born charges and the vibrations at Γ", "program": "dft", "known_error": "In our tests on six simple semiconductors and halides, the electrons' coupling lay within 20% of the value that follows from measurements in five (listed by Devreese, arXiv:cond-mat/0004497) and was half of it in CuCl (whose measured phonon we took from memory), and holes, edges of d or f bands and compounds of Pb, Bi or Po weren't tested."}, "notes": ["Masses are in electron masses, at the polar phonons' energy from each band edge, and α is the Fröhlich coupling. The model leaves out short-range forces, which can trap a carrier whatever its α.", "The remaining notes are on the crystal's structure and ground state.", "The gap in r²SCAN is typically 20 to 30% too narrow, by our tests."], "caution": "Some of these results are doubtful; see the notes after them.", "values": {"electron_frohlich_coupling": 3.06, "electron_polaron_binding_meV": 251, "electron_polaron_mass_m_e": 4.1, "hole_frohlich_coupling": 2.71, "hole_polaron_binding_meV": 221, "hole_polaron_mass_m_e": 3.2, "mean_longitudinal_polar_phonon_meV": 79}, "structure": {"cell": {"a": 7.692}, "sites": [["Sr", "8c", 0.25, 0.25, 0.25], ["Ga", "4a", 0, 0, 0], ["V", "4b", 0.5, 0.5, 0.5], ["O", "24e", 0.2562, 0, 0]], "relaxed_in": "r²SCAN", "starting_structure": "a calculated one from the Open Quantum Materials Database"}, "ground_state": {"method": "r²SCAN", "program": "dft", "energy_above_hull_meV_per_atom": 94, "magnetic_order": "none"}, "notes_on_the_results": {"notes": ["ε∞ is 5.67 and ε₀ is 58.1, and 1/ε∞ − 1/ε₀, as a mean over directions, is 0.159. The longitudinal polar modes that screen most lie between 61 and 92 meV.", "Electrons, at X: the conductivity mass is 1.8, and α uses ⟨√m⟩² = 2.1. Summed over the polar modes, α is 3.06, and with a mean phonon of 79 meV the length √(ħ/2mω) is 4.8 Å. The polaron is bound by 251 meV, and its mass is 4.1. With the band's anisotropy, the coupling is taken to add to the polaron's mass as α = 3.59 would in a round band. By direction and band, the masses run from about 1.3 to 6.8 or more, so one mass stands for them only roughly. So heavy a carrier, with so short a length, may really be a small polaron, which this model doesn't describe.", "Holes, at Γ: the conductivity mass is 1.8, and α uses ⟨√m⟩² = 1.6, over 3 bands. Summed over the polar modes, α is 2.71, and with a mean phonon of 79 meV the length √(ħ/2mω) is 5.4 Å. The polaron is bound by 221 meV, and its mass is 3.2. The bands' mixing, which is left out, would make the polaron heavier. By direction and band, the masses run from about 0.81 to 10 or more, so one mass stands for them only roughly. So heavy a carrier, with so short a length, may really be a small polaron, which this model doesn't describe."]}, "run_times": {"this_property": ["r²SCAN DFPT Γ-point phonons, permittivity and Born charges with their ground state (10 atoms, 5×5×5 k-mesh, further k-points of its own for the field's response): 24 s on 4 vCPUs (AMD EPYC).", "r²SCAN single point with band energies, 2 runs (10 atoms, 5×5×5 k-mesh): 5 s (bands at 56 k-points) and 5 s (bands at 49 k-points) on 4 vCPUs (AMD EPYC).", "Together these used 2.3 vCPU-minutes."]}}